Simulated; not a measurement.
{"property": "segregation of a dopant, solute or vacancy to a planar fault", "host": "Al", "host_structure": "fcc", "fault": "coherent twin boundary on (1 1 1)", "guest": "Sb on a site of Al", "series": ["Guests on sites of Al at the coherent twin boundary on (1 1 1) in fcc Al"], "definition": "A segregation energy is that of the cell with the guest at a site, less that with it at the reference, 9.2 Å from the fault's middle. A negative one means that the fault binds the guest.", "method": "r²SCAN in VASP 6.6.1, with plane waves and PAW, in a fixed periodic cell of 192 sites, in which the faults lie 18 Å apart and the guest 9.8 Å from its images. The learned potential PET-MAD, which knows no charge, relaxed 15 starts, with the guest or its neighbours pushed off each site. r²SCAN relaxed every atom, from each ideal site, with no shake to break a start's symmetry. It took the PAW files Al and Sb_GW, and our own optimiser moved the atoms. Any Bader charges are critic2's, on VASP's grid, and any moments are within the PAW spheres. The plane waves had a cutoff of 350 eV, with Gaussian smearing of 0.2 eV, and energies are taken to zero width. It was relaxed on 4×4×1 k-points, and its energy is on 10×10×2. Each final structure was run with and without spin, on the coarser mesh, and the lower state kept. PBEsol and RPBE repeated the main sites as single points on r²SCAN's structures, at 350 and 350 eV. The structures were scaled by 1.007 for PBEsol and 1.018 for RPBE, which brings the pure host to that functional's own volume. There is no spin–orbit coupling, and no vibration or temperature. Neighbours are listed out to 3.44 Å, or to 1.22 times the nearest one's distance if that is more. The clean fault's and the perfect crystal's values are from smaller cells, with their own meshes and cutoffs.", "known_errors": "No segregation energy has been checked directly. The changes that they imply in an intrinsic fault's energy missed their check against four measured alloys of Cu and Ag, with 5 to 10% of solute: all fell, as measured, but the median error was 75% (8 mJ/m²), and the three of Cu fell too far. Wider or longer cells, or denser k-meshes, moved the energies of ten substitutional solutes in nonmagnetic elemental metals by 0.005 eV (5%) on average, and at most by 0.02. Larger cells weren't tried in compounds. A search with three times the starts and no symmetry changed one of 13 cases drawn at random, none of them an interstitial, by over 0.01 eV. That was Ni in TiN, by 0.06, which can leave its site in several directions. A metal's expansion is an estimate, corrected by the finer mesh's stress and a guessed stiffness, and can differ by 0.05 Å from its relaxed structure's. Any checks and tests that are quoted were made in another program, our DFT code, on like cells. On six nonmagnetic solutes in metals, the two programs' segregation energies differed on average by 0.005 eV (6%) in r²SCAN, and 0.006 (9%) in PBEsol and RPBE.", "segregation_energy_on_the_site_nearest_the_fault's_middle_eV": {"r2SCAN": -0.11, "PBEsol": -0.103, "RPBE": -0.103}, "agreement": "The methods agree on the sign. They span 0.007, or 7% of their mean size.", "sites": [{"height_ang": 0.0, "segregation_energy_eV": {"r2SCAN": -0.11, "PBEsol": -0.103, "RPBE": -0.103}, "r2SCAN": {"without_the_guest": {"stacking": "hexagonal", "neighbours_ang": "6 Al at 2.821, 6 Al at 2.838"}, "neighbours_ang": "6 Al at 2.901, 6 Al at 2.941", "move_off_the_site_ang": 0.0, "bader_charge_e": -1.5, "segregation_on_the_coarser_mesh_eV": -0.126}}, {"height_ang": -2.32, "segregation_energy_eV": {"r2SCAN": -0.013, "PBEsol": -0.026, "RPBE": -0.028}, "r2SCAN": {"without_the_guest": {"stacking": "cubic", "neighbours_ang": "9 Al at 2.820, 3 Al at 2.838"}, "neighbours_ang": "9 Al at 2.902, 3 Al at 2.952", "move_off_the_site_ang": 0.03, "bader_charge_e": -1.5, "segregation_on_the_coarser_mesh_eV": -0.027}}, {"height_ang": -4.62, "segregation_energy_eV": {"r2SCAN": -0.012}, "r2SCAN": {"without_the_guest": {"stacking": "cubic", "neighbours_ang": "9 Al at 2.820, 3 Al at 2.824"}, "neighbours_ang": "6 Al at 2.901, 3 Al at 2.920, 3 Al at 2.931", "move_off_the_site_ang": 0.01, "bader_charge_e": -1.5, "segregation_on_the_coarser_mesh_eV": -0.021}}, {"height_ang": -6.93, "segregation_energy_eV": {"r2SCAN": -0.008}, "r2SCAN": {"without_the_guest": {"stacking": "cubic", "neighbours_ang": "12 Al at 2.822"}, "neighbours_ang": "6 Al at 2.901, 6 Al at 2.925", "move_off_the_site_ang": 0.0, "bader_charge_e": -1.5, "segregation_on_the_coarser_mesh_eV": -0.047}}, {"height_ang": -9.24, "role": "the reference", "stands_at_eV": 0.0, "r2SCAN": {"without_the_guest": {"stacking": "cubic", "neighbours_ang": "12 Al at 2.821"}, "neighbours_ang": "6 Al at 2.902, 6 Al at 2.925", "move_off_the_site_ang": 0.0, "bader_charge_e": -1.5}}], "change_in_the_fault's_energy_for_each_percent_of_those_sites_mJ_per_m2": {"about": "It's an estimate for dilute guests spread at random, with no segregation. One part sums the energies on the 5 atomic planes of Al nearest the fault, and is uncertain by about 0.9, from the reference alone. The other is from the clean fault's energies in our DFT code under biaxial strains of ±2%, as each per cent changes the lattice by +0.254%, taken as alike along all axes.", "r2SCAN": -3.5, "its_parts": {"from_the_sites": -3.7, "from_the_lattice": 0.2}}, "relaxation_volume_at_the_reference_from_the_cell's_pressure_r2SCAN_ang3": 12.1, "clean_fault_r2SCAN": {"energy_mJ_per_m2": 64.7, "expansion_along_the_normal_ang": 0.02, "volume_for_each_site_ang3": 15.91}, "perfect_crystal_r2SCAN": {"space_group": "Fm-3m (225)", "unstrained_cell_to_which_the_indices_refer": {"a_ang": 3.989, "b_ang": 3.989, "c_ang": 3.989, "alpha": 90.0, "beta": 90.0, "gamma": 90.0}, "bulk_modulus_at_fixed_shape_and_sites_GPa": 93}, "structures_r2SCAN": {"about": "The atoms are those nearest the guest, in Å from it, with z along the fault's normal.", "cell_ang": [[8.462, -4.885, 0.0], [0.0, 9.771, 0.0], [0.0, 0.0, 36.941]], "at_a_height_of_0.0_ang": ["Sb 0.000 0.000 0.000", "Al 1.462 2.505 0.000", "Al 2.901 0.014 0.000", "Al -1.438 -2.519 0.000", "Al 1.438 -2.519 0.000", "Al -2.901 0.014 0.000", "Al -1.462 2.505 0.000", "Al -1.457 0.841 -2.412", "Al -1.457 0.841 2.412", "Al 0.000 -1.682 -2.412", "Al 0.000 -1.682 2.412", "Al 1.457 0.841 -2.412", "Al 1.457 0.841 2.412", "Al -2.804 -1.619 -2.332", "Al -2.804 -1.619 2.332", "Al 2.804 -1.619 -2.332", "Al 2.804 -1.619 2.332", "Al 0.000 3.238 -2.332", "Al 0.000 3.238 2.332", "Al -4.222 -2.437 0.000", "Al 0.000 4.875 0.000", "Al 4.222 -2.437 0.000", "Al -2.841 3.266 -2.346", "Al -2.841 3.266 2.346", "Al 1.408 -4.093 -2.346", "Al 1.408 -4.093 2.346", "Al -1.412 -0.815 -4.668", "Al -1.412 -0.815 4.668", "Al 0.000 1.630 -4.668", "Al 0.000 1.630 4.668"], "at_the_reference": ["Sb 0.000 0.000 0.000", "Al 1.451 2.513 0.000", "Al 2.902 0.000 0.000", "Al -1.451 -2.513 0.000", "Al 1.451 -2.513 0.000", "Al -2.902 0.000 0.000", "Al -1.451 2.513 0.000", "Al 1.455 0.840 -2.394", "Al -1.455 -0.840 2.394", "Al 1.455 -0.840 2.394", "Al 0.000 -1.680 -2.394", "Al 0.000 1.680 2.394", "Al -1.455 0.840 -2.394", "Al 2.805 1.620 2.313", "Al -2.805 -1.620 -2.313", "Al 0.000 -3.239 2.313", "Al 2.805 -1.620 -2.313", "Al -2.805 1.620 2.313", "Al 0.000 3.239 -2.313", "Al 0.000 -4.885 0.000", "Al -4.231 2.443 0.000", "Al 2.838 -3.265 2.325", "Al 1.408 -4.090 -2.325", "Al -1.408 4.090 2.325", "Al -2.838 3.265 -2.325", "Al 1.411 0.815 4.653", "Al -1.411 -0.815 -4.653", "Al 0.000 -1.629 4.653", "Al 1.411 -0.815 -4.653", "Al -1.411 0.815 4.653"]}, "run_times": ["r²SCAN relaxation of the perfect crystal, in VASP (1 atoms): 258 s on 16 vCPUs (AMD EPYC).", "r²SCAN relaxation of a fault, with single points of it and of the perfect crystal, in VASP (16 atoms): 1,008 s on 32 vCPUs (AMD EPYC).", "a search of a guest's sites and forms on the learned potential PET-MAD (192 atoms): 52 s on 16 vCPUs (Intel Xeon).", "r²SCAN runs of the wide cell without a guest, in VASP, 2 runs (192 atoms): 2,764 to 6,340 s each on 32 vCPUs (AMD EPYC).", "r²SCAN relaxation and single point of a guest at one site, in VASP, 5 runs (192 atoms): 5,078 to 10,692 s each on 32 vCPUs (AMD EPYC).", "PBEsol search for the perfect crystal's volume, in VASP (1 atoms): 50 s on 16 vCPUs (AMD EPYC).", "PBEsol single points on r²SCAN's structures, in VASP, 3 runs (192 atoms): 2,395 to 3,776 s each on 32 vCPUs (AMD EPYC).", "RPBE search for the perfect crystal's volume, in VASP (1 atoms): 55 s on 16 vCPUs (AMD EPYC).", "RPBE single points on r²SCAN's structures, in VASP, 3 runs (192 atoms): 2,550 to 4,140 s each on 32 vCPUs (AMD EPYC)."]}